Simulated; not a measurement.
{"formula": "YPd6Cu", "space_group": "P4/mmm", "property": "Bader charges", "method": {"name": "r²SCAN, with Bader's analysis of the density", "program": "our DFT code", "known_error": "In our tests on over 100 crystals, our DFT code's and VASP's mean charges of an element differed by 0.01 e in the median, and by about 0.3 e at most, in perchlorates, where our DFT code's match a calculation with all the electrons."}, "notes": ["Sites are numbered by element in the order of the structure's list, and are given only where an element's atoms differ by 0.05 e or more.", "A Bader charge is not an oxidation state: in a salt it's usually smaller, and in an alloy it also counts how the atoms share the space.", "Our own script averages the atoms' charges, and gives any maximum of the density on a bond between two like atoms of a non-metal or metalloid to those atoms.", "Electrons between the atoms, as in an electride, count as an atom's unless the density has a maximum there."], "structure": {"cell": {"a": 4, "c": 7.862}, "sites": [["Y", "1a", 0, 0, 0], ["Pd", "1c", 0.5, 0.5, 0], ["Pd", "1d", 0.5, 0.5, 0.5], ["Pd", "4i", 0, 0.5, 0.267], ["Cu", "1b", 0, 0, 0.5]], "relaxed_in": "r²SCAN", "starting_structure": "a calculated one from the Alexandria database"}, "values": {"mean_charges_e": {"Y": 1.74, "Pd": -0.34, "Cu": 0.31}, "charges_of_unlike_sites_e": {"Pd1": -0.56, "Pd2": -0.12, "Pd3": -0.34}, "mean_basin_volumes_Å3": {"Y": 12.9, "Pd": 16.9, "Cu": 11.6}}, "ground_state": {"method": "r²SCAN", "program": "our DFT code", "energy_above_hull_meV_per_atom": 38, "magnetic_order": "none"}, "run_times": {"this_property": ["Our DFT code, r²SCAN single point with Bader charges (8 atoms, 810 k-points): 29 s on 4 vCPUs (AMD EPYC)."]}}